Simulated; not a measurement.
{"formula": "InSe", "space_group": "R3m", "property": "Seebeck coefficient against doping and temperature", "of": {"carriers": "holes"}, "method": {"name": "Boltzmann equation at a constant relaxation time, on HSE06's bands with spin–orbit coupling, as our own script fitted them to its levels and r²SCAN's", "program": "The DFT code and BoltzTraP2 26.3.1", "known_error": "In our tests on 16 doped crystals with gaps under 1 eV in r²SCAN, it missed 66 measured coefficients by 20 μV/K in the median, and nine in ten by under 70. Our checks add no k-points between the lines that a note describes, so a value can occasionally be off by several times what they show, above all where many bands cross near an edge, as in a supercell."}, "notes": ["Each mass is that of one parabolic band with as many holes and the same conductivity or Seebeck coefficient.", "The values without an axis are for grains of all orientations side by side.", "While one sign of carrier conducts, the coefficient depends on how the relaxation time changes with energy, and not on its length. The second set of values has scattering in proportion to the density of states, which in doped crystals missed measurements by more, nearly always falling short, and sometimes had the wrong sign.", "The highest power factor is sought among the dopings of 10¹⁷ to 10²¹ per cm³ that give the coefficient the carriers' own sign, and leave the Fermi level within 0.5 eV of the gap.", "Doping only moves the Fermi level in the static crystal's bands, which is crude at 10²¹ per cm³. Phonon drag and polarons are left out, and whether the crystal can be so doped or so heated isn't calculated."], "caution": "The crystal's structure or ground state is in some doubt; see the notes after the results.", "structure": {"cell": {"a": 4.019, "c": 25.252}, "sites": [["In", "3a", 0, 0, 0], ["In", "3a", 0, 0, 0.1103], ["Se", "3a", 0, 0, 0.2832], ["Se", "3a", 0, 0, 0.4938]], "relaxed_in": "r²SCAN+rVV10", "starting_structure": "a calculated one from the Materials Project"}, "values": {"net_doping_per_cm3": [1e+18, 1e+19, 1e+20, 1e+21], "seebeck_coefficient_microvolt_per_K": {"300 K": [419, 228, 78, 19], "600 K": [513, 317, 140, 39], "900 K": [567, 371, 185, 57]}, "seebeck_coefficient_with_scattering_by_density_of_states_microvolt_per_K": {"300 K": [367, 179, 45, 5], "600 K": [458, 263, 94, 10], "900 K": [502, 315, 133, 18]}, "seebeck_coefficient_by_axis_microvolt_per_K": {"a": {"300 K": [437, 246, 96, 27], "600 K": [541, 345, 166, 54], "900 K": [599, 405, 217, 79]}, "c": {"300 K": [416, 225, 75, 15], "600 K": [507, 311, 133, 31], "900 K": [559, 363, 176, 46]}}, "conductivity_over_relaxation_time_1e18_per_ohm_m_s": {"300 K": [0.09, 0.88, 7.3, 44], "600 K": [0.077, 0.76, 6.7, 43], "900 K": [0.068, 0.67, 6.2, 42]}, "conductivity_over_relaxation_time_by_axis_1e18_per_ohm_m_s": {"a": {"300 K": [0.02, 0.2, 2.0, 22], "600 K": [0.02, 0.2, 2.0, 22], "900 K": [0.02, 0.2, 2.1, 21]}, "c": {"300 K": [0.23, 2.2, 18, 89], "600 K": [0.19, 1.9, 16, 87], "900 K": [0.16, 1.6, 15, 84]}}, "undoped_seebeck_coefficient_microvolt_per_K": {"600 K": -413, "900 K": -289}, "undoped_seebeck_coefficient_with_scattering_by_density_of_states_microvolt_per_K": {"600 K": -918, "900 K": -624}, "undoped_seebeck_coefficient_by_axis_microvolt_per_K": {"a": {"600 K": -825, "900 K": -560}, "c": {"600 K": -24, "900 K": -15}}, "undoped_conductivity_over_relaxation_time_1e18_per_ohm_m_s": {"600 K": 5.5e-05, "900 K": 0.0037}, "undoped_conductivity_over_relaxation_time_by_axis_1e18_per_ohm_m_s": {"a": {"600 K": 4e-05, "900 K": 0.0028}, "c": {"600 K": 8.5e-05, "900 K": 0.0056}}, "undoped_carriers_of_each_sign_per_cm3": {"600 K": 200000000000000.0, "900 K": 1.5e+16}, "fermi_level_below_the_valence_band_top_eV": {"300 K": [-0.06, 0.0, 0.12, 0.48], "600 K": [-0.18, -0.06, 0.1, 0.47], "900 K": [-0.33, -0.15, 0.06, 0.46]}, "conductivity_mass_in_electron_masses": {"300 K": [0.31, 0.32, 0.39, 0.64], "600 K": [0.37, 0.37, 0.42, 0.65], "900 K": [0.42, 0.42, 0.45, 0.67]}, "seebeck_mass_in_electron_masses": {"300 K": [0.56, 0.57, 0.59, 0.64], "600 K": [0.58, 0.58, 0.6, 0.65], "900 K": [0.59, 0.6, 0.61, 0.65]}, "highest_power_factor_over_relaxation_time_1e10_W_per_m_K2_s": {"300 K": 5.4, "600 K": 13, "900 K": 22}, "doping_at_that_power_factor_per_cm3": {"300 K": 3e+19, "600 K": 9e+19, "900 K": 2e+20}, "seebeck_coefficient_at_that_power_factor_microvolt_per_K": {"300 K": 146, "600 K": 148, "900 K": 150}, "gap_of_these_bands_eV": 1.13}, "ground_state": {"method": "r²SCAN+rVV10", "program": "dft", "energy_above_hull_meV_per_atom": 0, "magnetic_order": "none"}, "notes_on_the_results": {"notes": ["The bands are r²SCAN's, corrected by a fit to HSE06's own levels at 58 k-points. Near the edges the fit misses a point that is left out of it by about 1 meV, on average.", "The bands have a gap of 1.13 eV, against a gap of 0.81 eV in r²SCAN with spin–orbit coupling.", "Within 0.3 eV of their top, the valence bands have maxima at the zone-boundary point k = (0, 0, 1.5) (one valley). Here k is in the reciprocal axes of the conventional cell. Valleys with a barrier of under 15 meV between them count as one. Where two bands cross, the interpolation can make the crossing look like a valley.", "The sums count the calculated bands' states within 1.2 eV of the band edges, with BoltzTraP2's limit on the Fermi function's argument (fd._FD_XMAX) set to 60. For the second set, our script finds the mean squared velocity at each energy in bins of 0.005 meV, on up to eight randomly shifted k-meshes.", "BoltzTraP2 interpolated the bands from 614 k-points that symmetry leaves distinct, and misses further points near the edges by about 1 meV. The crystal's lattice planes lie up to 8.4 Å apart, so each k-point near a band edge was put on a line of 16 across the zone, at right angles to those planes. As a check, the sums were repeated with lines of half as many, and with a Fourier series that is smoother from one line to the next, each time with other random shifts. That changes the given tables of Seebeck coefficients and conductivities by 1% or less, with a coefficient's size taken as at least 86 μV/K and at most 500.", "The undoped values hang on the gap, and the coefficient above all on the assumption that electrons and holes have the same relaxation time. At 600 and 900 K they hold only for a perfect crystal, since a real one's defects can outnumber so few carriers. At 300 K so few carriers cross the gap that they aren't given.", "The remaining notes are on the crystal's structure and ground state.", "At its size, the gap in r²SCAN+rVV10 is typically 20 to 40% too narrow, by our tests, and can be under half the real one."]}, "run_times": {"this_property": ["r²SCAN single point, 2 runs (4 atoms): 4 s (100 k-points) and 7 s (392 k-points) on 4 vCPUs (AMD EPYC).", "r²SCAN single point with band energies, 2 runs (4 atoms, 242 k-points): 9 s (bands at 16 k-points) and 15 s (bands at 150 k-points) on 4 vCPUs (AMD EPYC).", "r²SCAN+SOC single point with band energies, 5 runs (4 atoms, 196 k-points): from 26 s (bands at 3 k-points) to 76 s (bands at 51 k-points) on 4 vCPUs, summing to 4.1 min.", "r²SCAN+SOC single point with band energies, 3 runs (4 atoms, 196 k-points): from 32 s (bands at 169 k-points) to 37 s (bands at 170 k-points) on 16 vCPUs (Intel Xeon), summing to 1.7 min.", "Gaussian-process model of a hybrid's correction to the bands, 3 runs: 1 to 2 s each on 4 vCPUs (AMD EPYC), summing to 4 s.", "HSE06+SOC single point with band energies, 2 runs (4 atoms, 50 k-points, light settings): 3.1 min (bands at 20 k-points) and 6.1 min (bands at 28 k-points) on 16 vCPUs (AMD EPYC).", "BoltzTraP2, band interpolation and Boltzmann transport, 3 runs (4 atoms, 8 bands): from 33 s to 49 s (both of those: 614 irreducible k-points) on 4 vCPUs (AMD EPYC), summing to 2.1 min.", "BoltzTraP2, band interpolation and search for valleys (4 atoms, 8 bands, 112 irreducible k-points): 19 s on 4 vCPUs (AMD EPYC).", "Together these used 3.4 vCPU-hours."]}}